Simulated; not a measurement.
{"formula": "La2Ag3ZnSn4", "space_group": "P-4m2", "property": "electric field gradients and quadrupole couplings", "method": {"name": "r²SCAN", "program": "dft", "known_error": "In our tests on 74 crystals, 83 quadrupole couplings of various elements lay typically 10% from the measured ones, and within 25% four times in five, though small ones can be far off."}, "notes": ["The gradients are for atoms at rest. Vzz is the tensor's principal value of largest size. A coupling is the size of eQVzz/h, for the isotope's tabulated quadrupole moment Q (Stone, IAEA, INDC(NDS)-0833, 2021). A site's number counts its element's sites in the structure's order.", "Spin–orbit coupling is left out, which can move the gradients at and beside Sn. In our tests it moved some heavy elements' by next to nothing, and Bi's in Bi₂Se₃ by over half."], "values": {"sites": {"La": {"Vzz_1e21_V_per_m2": 5.51, "asymmetry": 0.23, "Vzz_axis": "along c", "isotope": "139La", "quadrupole_coupling_size_MHz": 27.5, "highest_NQR_line_MHz": 5.85}, "Ag1": {"Vzz_1e21_V_per_m2": -4.96, "asymmetry": 0.0}, "Ag2": {"Vzz_1e21_V_per_m2": -3.38, "asymmetry": 0.13}, "Zn": {"Vzz_1e21_V_per_m2": -2.6, "asymmetry": 0.0, "isotope": "67Zn", "quadrupole_coupling_size_MHz": 7.66, "highest_NQR_line_MHz": 2.3}, "Sn1": {"Vzz_1e21_V_per_m2": -16.8, "asymmetry": 0.0}, "Sn2": {"Vzz_1e21_V_per_m2": -17.6, "asymmetry": 0.0}, "Sn3": {"Vzz_1e21_V_per_m2": -2.99, "asymmetry": 0.73}}}, "structure": {"cell": {"a": 4.556, "c": 11.731}, "sites": [["La", "2g", 0, 0.5, 0.2405], ["Ag", "1a", 0, 0, 0], ["Ag", "2g", 0, 0.5, 0.6414], ["Zn", "1b", 0.5, 0.5, 0], ["Sn", "1c", 0.5, 0.5, 0.5], ["Sn", "1d", 0, 0, 0.5], ["Sn", "2g", 0, 0.5, 0.8674]], "relaxed_in": "r²SCAN", "starting_structure": "a calculated one from the Alexandria database"}, "ground_state": {"method": "r²SCAN", "program": "dft", "energy_above_hull_meV_per_atom": 25, "magnetic_order": "none"}, "notes_on_the_results": {"notes": ["At Ag1, Ag2, Zn, Sn1, Sn2 and Sn3, a coarser mesh of k-points may change the gradient by up to a quarter, or by 0.04 × 10²¹ V/m² where it is small."]}, "run_times": {"this_property": ["r²SCAN single point with electric field gradients, 2 runs (10 atoms): 21 s (768 k-points) and 36 s (1,620 k-points) on 16 vCPUs (AMD EPYC)."]}}